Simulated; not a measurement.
{"formula": "Sr2P2S6", "space_group": "P2_1/c", "property": "surface energy and band edges", "of": {"face": "(0 1 0)", "termination": "S, with S at 0.84 Å beneath it as cut"}, "method": {"name": "r²SCAN on a slab, with HSE06 for the band edges that are marked so", "program": "dft", "known_error": "In our tests on ten faces, ionisation energies were on average 0.4 eV off in HSE06 and 0.8 in r²SCAN, and up to 1.1 and 1.7 too low (MgO), and seven faces' affinities 0.3 and 0.4 eV off on average, and up to 0.9 and 1.2; the surface energy is untested."}, "notes": ["The band edges are the crystal's own, and leave out the face's states in the gap.", "The cut isn't flat, but goes round some atoms.", "The cut breaks 12.6 Sr–S (3.11 to 3.21 Å) bonds per nm², for the two new faces together.", "The slab is bare and stoichiometric. A learned potential (PET-OMat) chose its cut and starting positions, from which r²SCAN relaxed it, with its middle held. A reconstruction may have been missed.", "The remaining notes are on the crystal's structure and ground state.", "The gap in r²SCAN is typically 20 to 30% too narrow, by our tests."], "structure": {"cell": {"a": 6.717, "b": 7.632, "c": 11.436, "beta": 124.27}, "sites": [["Sr", "4e", 0.2092, 0.1132, 0.2493], ["P", "4e", 0.1285, 0.6071, 0.0655], ["S", "4e", 0.0894, 0.2025, 0.9415], ["S", "4e", 0.2794, 0.688, 0.9633], ["S", "4e", 0.3602, 0.5037, 0.2589]], "relaxed_in": "r²SCAN", "starting_structure": "a calculated one from the Materials Project", "slab": {"atoms": 60, "thickness_A": 22.9, "surface_cell": {"a": 6.72, "b": 9.46, "gamma": 91.7}}}, "values": {"surface_energy_J_per_m2": 0.38, "ionisation_energy_eV": 6.43, "electron_affinity_eV": 2.88, "ionisation_energy_hse06_eV": 6.88, "electron_affinity_hse06_eV": 2.61, "gap_at_face_eV": 3.31, "filled_surface_states_above_valence_top_eV": 0.25, "tensile_surface_stress_averaged_over_directions_N_per_m": 0.0, "outer_atoms_move_out_from_slab_middle_A": {"S": -0.06}}, "ground_state": {"method": "r²SCAN", "program": "dft", "energy_above_hull_meV_per_atom": 0, "magnetic_order": "none"}, "run_times": {"this_property": ["The learned potential PET-OMat, first guess at the structure, which DFT may not use (20 atoms): 12 s on 4 vCPUs (AMD EPYC).", "The learned potential PET-OMat, screening and relaxations of candidate slabs, 3 runs (at most 128 atoms): from 76 s (1 face) to 7.7 min (15 faces) on 16 vCPUs (AMD EPYC), summing to 10 min.", "r²SCAN relaxation in a fixed cell, 6 runs (6 k-points, cell with vacuum): from 16 s (40 atoms, 4 steps) to 41 s (60 atoms, 7 steps) on 16 vCPUs (AMD EPYC), summing to 3.0 min.", "r²SCAN single point, 6 runs (cell with vacuum): from 13 s (40 atoms, 6 k-points) to 50 s (60 atoms, 9 k-points) on 16 vCPUs, summing to 2.6 min.", "r²SCAN single point, 6 runs: from 10 s (20 atoms, 30 k-points) to 54 s (40 atoms, 4 k-points, cell with vacuum) on 4 vCPUs (AMD EPYC), summing to 2.7 min.", "r²SCAN single point with band energies, 3 runs (60 atoms, cell with vacuum): from 55 s (6 k-points, bands at 14 k-points) to 98 s (9 k-points, bands at 17 k-points) on 16 vCPUs (AMD EPYC), summing to 3.5 min.", "r²SCAN single point with band energies, 2 runs (20 atoms, bands at 1 k-point): 11 s (12 k-points) and 13 s (18 k-points) on 4 vCPUs (AMD EPYC).", "HSE06 single point with band energies (20 atoms, 12 k-points, bands at 1 k-point): 18 s on 16 vCPUs (AMD EPYC).", "HSE06 single point, 3 runs (40 atoms, cell with vacuum): from 8.7 min (2 k-points) to 19 min (4 k-points) on 16 vCPUs, summing to 43 min.", "Together these used 17 vCPU-hours.", "These runs were for 3 cuts of its faces together."]}}